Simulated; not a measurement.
{"formula": "Ba3B6O11(OH)2", "space_group": "Pc", "property": "spin–orbit splittings at the band edges", "method": {"name": "r²SCAN with spin–orbit coupling", "program": "dft", "known_error": "In our tests on 11 semiconductors with no atom heavier than tellurium, r²SCAN's split-off energies were typically 5% under the measured ones (in Carrier and Wei, arXiv:cond-mat/0403409), while its gaps are usually too narrow, and its spin splittings have had only one test against measurement (Sakano et al., arXiv:1205.3005)."}, "notes": ["The bands, and so the gap, were made self-consistent with spin–orbit coupling, with no atom moved.", "The remaining notes are on the crystal's structure and ground state.", "The gap in r²SCAN is typically 20 to 30% too narrow, by our tests."], "values": {"r²SCAN_gap_without_the_coupling_eV": 5.46, "r²SCAN_gap_with_the_coupling_eV": 5.46, "valence_top_at": "Γ", "conduction_bottom_at": "Γ", "valence_spin_splitting_meV": 0, "valence_spin_splitting_coefficient_α_eV_Å": "under 0.05", "conduction_spin_splitting_meV": 0, "conduction_spin_splitting_coefficient_α_eV_Å": "under 0.05"}, "structure": {"cell": {"a": 6.97, "b": 7.031, "c": 11.327, "beta": 90.2}, "sites": [["Ba", "2a", 0, 0.1451, 0], ["Ba", "2a", 0.2991, 0.2489, 0.673], ["Ba", "2a", 0.6217, 0.2318, 0.2899], ["H", "2a", 0.6217, 0.0653, 0.5855], ["H", "2a", 0.8641, 0.3762, 0.8223], ["B", "2a", 0.1699, 0.2573, 0.2894], ["B", "2a", 0.3118, 0.4958, 0.9304], ["B", "2a", 0.4893, 0.185, 0.9715], ["B", "2a", 0.6519, 0.4942, 0.0293], ["B", "2a", 0.8049, 0.2598, 0.6633], ["B", "2a", 0.9773, 0.3542, 0.4713], ["O", "2a", 0.0181, 0.2283, 0.3667], ["O", "2a", 0.1398, 0.4782, 0.5], ["O", "2a", 0.2106, 0.1375, 0.2011], ["O", "2a", 0.2852, 0.4189, 0.3098], ["O", "2a", 0.346, 0.2884, 0.9129], ["O", "2a", 0.4758, 0.4167, 0.4868], ["O", "2a", 0.494, 0.0041, 0.4645], ["O", "2a", 0.6261, 0.2838, 0.0374], ["O", "2a", 0.6713, 0.0932, 0.6664], ["O", "2a", 0.702, 0.4391, 0.6474], ["O", "2a", 0.8082, 0.4692, 0.4442], ["O", "2a", 0.9079, 0.2651, 0.7778], ["O", "2a", 0.9426, 0.2223, 0.5685]], "relaxed_in": "r²SCAN", "starting_structure": "a measured one from the Crystallography Open Database"}, "ground_state": {"method": "r²SCAN", "program": "dft", "energy_above_hull_meV_per_atom": 0, "magnetic_order": "none"}, "notes_on_the_results": {"notes": ["Without the coupling, neither edge is a threefold level that lies clear of the other bands, so no split-off energy is given.", "Spins at the valence edge: the band's two branches lie within 1 meV of each other. Near Γ they have no splitting that is linear in k, or one with a coefficient under 0.05 eV Å. The fit gives about 0.008, which is too small to be resolved here.", "Spins at the conduction edge: the band's two branches lie within 1 meV of each other. Near Γ they have no splitting that is linear in k, or one with a coefficient under 0.05 eV Å. The fit gives about 0.014, which is too small to be resolved here."]}, "run_times": {"this_property": ["r²SCAN+SOC single point with band energies (48 atoms, 18 k-points, with a search for the band edges over many further k-points): 4.2 min on 16 vCPUs (AMD EPYC)."]}}